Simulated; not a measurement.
{"formula": "ZnGaAlS4", "space_group": "I-4", "property": "lattice thermal conductivity", "of": {"temperature_K": 300}, "method": {"name": "the phonons' Boltzmann equation with three-phonon, four-phonon and isotope scattering, and wave-like tunnelling between branches, on forces from r²SCAN", "program": "The DFT code, phono3py 4.13 and FourPhonon 1.3, with our own scripts for the force constants", "known_error": "In our test of r²SCAN near 300 K on 44 crystals that are bonded in three dimensions, it lay typically 13% above single crystals' measured values and 50% above polycrystals', and one in ten was off by a factor of 2."}, "notes": ["Ga and Al are ordered here on sites with like surroundings, over which a real sample may mix them at random. The conductivity is the ordered model's. Scattering by disorder is left out, so the disordered alloy's may be several times lower, above all where it mixes unlike masses.", "The conductivity is a mean over directions, for the perfect lattice as it is at 0 K, whether or not that survives to this temperature.", "The force constants were fitted to the forces in 206 randomly displaced supercells, with Born charges found by perturbation theory with r²SCAN.", "The strongest bonds set the cubic forces' share, which says little of a loosely held atom.", "The carriers' medians are weighted by the heat that each mode carries, and that of the free path needn't be the product of the other two. These medians follow whichever modes still carry the heat, so more scattering can raise them.", "Branches are counted from the lowest at each wavevector.", "The phonons' mesh has 1,694 wavevectors, and a listed mode's share of the heat is that of all its equivalent wavevectors together. The modes nearest Γ also stand for the longer waves that the mesh misses, so their shares, and those of the lowest frequencies, depend on the mesh.", "The grains' walls are taken to scatter every phonon. The values by axis within one grain include tunnelling.", "Wavevectors q are in the reciprocal axes of the conventional cell.", "The remaining notes are on the crystal's structure and ground state.", "The gap in r²SCAN is typically 20 to 30% too narrow, by our tests."], "values": {"conductivity_W_per_m_K": 13, "conductivity_by_axis_W_per_m_K": {"a": 12, "b": 12, "c": 16}, "isotopically_pure_conductivity_W_per_m_K": 14, "conductivity_in_100_nm_grains_W_per_m_K": 5.3, "conductivity_by_axis_within_one_100_nm_grain_W_per_m_K": {"a": 4.8, "b": 4.8, "c": 6.2}, "frequency_below_which_heat_is_carried_in_100_nm_grains_cm-1": {"50%": 65, "90%": 113}, "percent_of_heat_by_the_lowest_three_branches_in_100_nm_grains": 87, "lattice_thermal_diffusivity_mm2_per_s": 7.6, "isochoric_heat_capacity_MJ_per_m3_K": 1.73, "heat_carriers": {"median_free_path_nm": 190, "median_speed_km_per_s": 3.0, "median_lifetime_ps": 58, "percent_of_heat_capacity_that_carries_half_the_heat": 0.77}, "frequency_below_which_heat_is_carried_cm-1": {"50%": 48, "90%": 83}, "percent_of_heat_by_frequency_cm-1": {"0 to 20": 9, "20 to 40": 30, "40 to 60": 29, "60 to 80": 20, "80 to 100": 7, "100 to 120": 2, "over 120": 3}, "percent_of_heat_by_branch": {"1": 38, "2": 29, "3": 27, "4": 1, "5": 1, "6": 1, "7 to 21": 2}, "modes_that_carry_the_most_heat": [{"branch": 3, "at": "q = (1/11, 0, 1/7)", "equivalent_wavevectors": 8, "frequency_cm-1": 40, "speed_km_per_s": 5.2, "lifetime_ps": 100, "percent_of_heat": 4.4}, {"branch": 3, "at": "q = (1/11, 0, 0)", "equivalent_wavevectors": 4, "frequency_cm-1": 26, "speed_km_per_s": 4.5, "lifetime_ps": 200, "percent_of_heat": 4.3}, {"branch": 1, "at": "q = (1/11, 0, 1/7)", "equivalent_wavevectors": 8, "frequency_cm-1": 18, "speed_km_per_s": 2.5, "lifetime_ps": 290, "percent_of_heat": 2.9}, {"branch": 2, "at": "q = (1/11, 0, 0)", "equivalent_wavevectors": 4, "frequency_cm-1": 20, "speed_km_per_s": 3.5, "lifetime_ps": 180, "percent_of_heat": 2.4}, {"branch": 1, "at": "q = (1/11, 0, 0)", "equivalent_wavevectors": 4, "frequency_cm-1": 19, "speed_km_per_s": 3.3, "lifetime_ps": 190, "percent_of_heat": 2.2}, {"branch": 3, "at": "q = (0, 0, 1/7)", "equivalent_wavevectors": 2, "frequency_cm-1": 23, "speed_km_per_s": 4.9, "lifetime_ps": 240, "percent_of_heat": 2.1}, {"branch": 3, "at": "q = (1/11, 1/11, 1/7)", "equivalent_wavevectors": 8, "frequency_cm-1": 53, "speed_km_per_s": 5.2, "lifetime_ps": 44, "percent_of_heat": 1.7}, {"branch": 3, "at": "q = (1/11, 1/11, 0)", "equivalent_wavevectors": 4, "frequency_cm-1": 41, "speed_km_per_s": 4.8, "lifetime_ps": 89, "percent_of_heat": 1.7}], "heat_capacity_weighted_anharmonic_linewidth_percent_of_frequency": 0.82, "cubic_forces_at_classical_thermal_displacements_percent_of_harmonic": 17, "four_phonon_percent_of_heat_carrying_phonons_scattering": 7, "tunnelling_percent_of_conductivity": 0}, "structure": {"cell": {"a": 5.311, "c": 10.383}, "sites": [["Zn", "2a", 0, 0, 0], ["Ga", "2c", 0, 0.5, 0.25], ["Al", "2b", 0, 0, 0.5], ["S", "8g", 0.2406, 0.2466, 0.6284]], "relaxed_in": "r²SCAN", "starting_structure": "a calculated one from the Materials Project"}, "ground_state": {"method": "r²SCAN", "program": "dft", "energy_above_hull_meV_per_atom": 3, "magnetic_order": "none"}, "notes_on_the_results": {"notes": ["The conductivity would be 7% higher without four-phonon scattering, and unchanged in the relaxation-time approximation.", "Our own correction for the longest sound waves, which phono3py's mesh samples poorly, gives 12% of the conductivity.", "By the fitted force constants, the lowest optical mode at Γ is 111 cm⁻¹, moving the atoms mostly perpendicular to c, with 46% of its kinetic energy on Zn, 30% on S and 23% on Ga; and the lowest mode of the waves that double the cell, at q = (1/2, 0, 1/2), is 66 cm⁻¹, with 34% of its kinetic energy on S, 31% on Ga and 29% on Zn. A mode can be low because its atoms are heavy, so these shares needn't show which atom is held most loosely.", "A separate calculation of its harmonic spectrum, by frozen waves, found no imaginary mode at its own wavevectors."]}, "run_times": {"this_property": ["Drawing of randomly displaced supercells: 1 s on 4 vCPUs (Intel Xeon).", "r²SCAN single point, 52 runs: from 5 s (35 atoms, 12 k-points) to 15 s (35 atoms, 24 k-points) on 16 vCPUs, summing to 6.8 min.", "r²SCAN single point, 158 runs: from 8 s (21 atoms, 12 k-points) to 24 s (35 atoms, 2×2×2 k-mesh) on 4 vCPUs (AMD EPYC), summing to 39 min.", "r²SCAN DFPT permittivity and Born charges with their ground state (7 atoms, 75 k-points, further k-points of its own for the field's response): 26 s on 4 vCPUs (AMD EPYC).", "phono3py and FourPhonon, phonon Boltzmann transport with three-phonon scattering and randomly sampled four-phonon processes, after a fit of force constants to given forces (7 atoms, 1,694 three-phonon q-points): 7.6 min on 16 vCPUs (AMD EPYC).", "Together these used 6.4 vCPU-hours."]}}